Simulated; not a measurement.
{"formula": "TiMn", "space_group": "Pm-3m", "property": "relaxed structure and formation energy", "method": {"name": "r²SCAN", "program": "dft", "known_error": "On magnetic metals in our tests, it missed measured formation enthalpies by 0.08 eV per atom and volumes by 2% on average. Its competing phases and elements may have used one too. Put on one zero, their energies agreed within 0.13 meV per atom in nine of ten, but about one magnetic run in fifty ended in another state."}, "notes": ["A learned potential took the relaxation's first steps, and DFT finished it. No distortion of lower symmetry was looked for, except any that an order of spins or orbitals brings, so the crystal may be unstable against one.", "The hull is built from a list of measured and predicted phases of these elements, in the same method. Most of those were relaxed by a learned potential and then loosely by DFT, which in a few left the potential's cell as it was.", "In our tests the cohesive energies of 22 transition metals missed by 0.4 eV per atom on average, and a compound carries its elements' errors in proportion.", "The states at the Fermi level are averaged over about 0.1 eV.", "The formation energy is relative to ω-Ti (lower in r²SCAN than its usual form) and antiferromagnetic δ-Mn (lower in r²SCAN than its usual form).", "Our list of phases has no other structure of this formula, so none was compared.", "r²SCAN can give a metal moments that are too large, or that the real one lacks, and can choose the wrong order."], "caution": "Some of these results are doubtful; see the notes after them.", "values": {"formation_energy_eV_per_atom": -0.124, "energy_above_hull_meV_per_atom": 0, "cohesive_energy_eV_per_atom": 4.08, "band_gap_eV": 0.0, "states_at_fermi_level_per_eV_per_atom": 0.87, "unenhanced_sommerfeld_coefficient_mJ_per_K2_per_mol_of_atoms": 2.04, "density_g_per_cm3": 6.14, "volume_Å3_per_atom": 13.89, "magnetic_order": "ferrimagnetic", "kind_of_order_is_decided_in_this_method": false, "net_moment_μB_per_formula_unit": 0.94, "dimensions_of_bonding": 3, "is_polar": false, "nearest_neighbours_Å": {"Ti–Mn": 2.62}, "neighbours": {"Ti": "8 Mn at 2.62 Å and 6 Ti at 3.03 Å", "Mn": "8 Ti at 2.62 Å and 6 Mn at 3.03 Å"}, "lowest_mixture_of_other_formulas": [{"formula": "Ti5Mn4", "space_group": "P-3m1", "share_of_atoms": 0.562, "formation_energy_eV_per_atom": -0.099, "structure_is_by_analogy": true}, {"formula": "Ti3Mn4", "space_group": "R-3", "share_of_atoms": 0.438, "formation_energy_eV_per_atom": -0.107, "structure_is_by_analogy": true}], "energy_above_that_mixture_meV_per_atom": -21}, "structure": {"cell": {"a": 3.029}, "sites": [["Ti", "1a", 0, 0, 0], ["Mn", "1b", 0.5, 0.5, 0.5]], "relaxed_in": "r²SCAN", "before_relaxation": {"source": "a calculated one, made by putting other elements into a structure from the Materials Project or the Crystallography Open Database and relaxing it with the learned potential PET-OMat", "space_group": "Pm-3m", "cell": {"a": 2.987}, "sites": [["Ti", "1a", 0, 0, 0], ["Mn", "1b", 0.5, 0.5, 0.5]]}}, "notes_on_the_results": {"notes": ["The relaxed crystal is itself among the listed phases, one built by analogy.", "The magnetic order is undecided, since the lowest states are too close to rank with confidence.", "In its magnetic order, a distortion strains the crystal by up to 0.3% and shifts atoms by up to 0.05 Å, which is averaged out in the structure that is given."]}, "run_times": {"relaxation_and_ground_state": ["r²SCAN single point, 6 runs (spin-polarised): from 1 s (2 atoms, 500 k-points) to 1.7 min (8 atoms, 864 k-points, light settings) on 4 vCPUs, summing to 2.7 min.", "r²SCAN single point (8 atoms, 864 k-points, spin-polarised, light settings): 7 s on one H100 GPU.", "r²SCAN relaxation, 4 runs (spin-polarised): from 15 s (2 atoms, 8,788 k-points, 6 steps) to 53 s (4 atoms, 3,872 k-points, 9 steps) on 4 vCPUs, summing to 1.9 min.", "r²SCAN single point, 13 runs (light settings): from 3 s (2 atoms, 2,662 k-points, spin-polarised) to 15 s (4 atoms, 1,728 k-points, spin-polarised) on 4 vCPUs, summing to 90 s.", "r²SCAN relaxation (4 atoms, 648 k-points, spin-polarised, 12 steps): 3.6 min on 4 vCPUs (Intel Xeon Platinum 8259CL).", "r²SCAN single point with band energies (4 atoms, 3,872 k-points, bands at 337 k-points, spin-polarised): 31 s on 4 vCPUs (Intel Xeon 6975P-C).", "Together these used 41 vCPU-minutes and 7 s of an H100."]}}